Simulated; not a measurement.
{"formula": "C4H12AgNS5", "space_group": "Cc", "property": "dielectric response", "method": {"name": "r²SCAN perturbation theory for the field, and r²SCAN+rVV10 finite displacements for the vibrations, at 0 K", "program": "dft", "known_error": "In our tests against measurements, in r²SCAN, electronic permittivities under 5, in transition metals' compounds, were typically 10% off (4 crystals), and static ones under 20 were 4% off (85, mostly measured at room temperature), but no tested crystal was molecular or hydrogen-bonded."}, "notes": ["Harmonic stretches of bonds to H lie several per cent above the real ones.", "Any group that turns in the real crystal, and would add to the static permittivity, is held here in one orientation.", "The indices and the reflectance, at normal incidence, hold well below the gap and above the vibrations, and the polarisability is by Clausius and Mossotti's relation. A single permittivity is a mean over directions, and the single index and the reflectance follow from the mean electronic permittivity. The principal indices are listed lowest first, and the birefringence is their spread.", "Tensors have x along a and y in the plane of a and b, and a Born tensor is that of the atom at its site's listed position, with a row for each direction of the field. An element's sites are numbered in the structure's order.", "The listed frequencies are harmonic, at Γ and transverse, with each degenerate set given once. Stability away from Γ wasn't calculated.", "The static permittivity is for a cell that keeps its shape, so it leaves out any part from a piezoelectric strain.", "The remaining notes are on the crystal's structure and ground state.", "r²SCAN+rVV10 puts Cu's and Ag's filled d levels too high, so such a compound's gap is typically 0.6 to 1.1 eV too narrow, and can close."], "caution": "Some of these results are doubtful; see the notes after them.", "values": {"static_permittivity": 4.59, "electronic_permittivity": 3.49, "ionic_permittivity": 1.09, "refractive_index": 1.87, "principal_refractive_indices": [1.756, 1.812, 2.028], "birefringence": 0.272, "reflectance_below_the_gap": 0.092, "electronic_polarisability_Å3_per_formula_unit": 30.5, "static_permittivity_tensor": [[4.12, 0, -0.48], [0, 4.46, 0], [-0.48, 0, 5.19]], "electronic_permittivity_tensor": [[3.26, 0, -0.39], [0, 3.28, 0], [-0.39, 0, 3.94]], "born_charges_e": [{"site": "Ag", "mean": 0.68, "tensor": [[0.71, 0.06, -0.24], [0.07, 0.72, 0.09], [-0.34, 0.01, 0.6]]}, {"site": "C1", "mean": 0.2, "tensor": [[0.35, 0.17, -0.14], [0.16, 0.19, -0.07], [-0.09, 0, 0.05]]}, {"site": "C2", "mean": 0.2, "tensor": [[0.05, -0.02, -0.05], [-0.05, 0.11, 0.14], [-0.07, 0.22, 0.43]]}, {"site": "C3", "mean": 0.21, "tensor": [[0.07, -0.01, -0.03], [-0.07, 0.47, -0.07], [-0.01, -0.02, 0.08]]}, {"site": "C4", "mean": 0.23, "tensor": [[0.33, -0.06, 0.29], [0, 0.1, -0.01], [0.26, -0.1, 0.25]]}, {"site": "N", "mean": -0.53, "tensor": [[-0.56, -0.03, -0.06], [-0.02, -0.56, 0.02], [-0.03, -0.03, -0.48]]}, {"site": "H1", "mean": 0.11, "tensor": [[0.08, -0.03, -0.05], [0.06, 0.11, -0.03], [-0.11, 0.04, 0.13]]}, {"site": "H2", "mean": 0.06, "tensor": [[0.09, 0.03, 0.09], [-0.01, 0.08, -0.02], [0.03, -0.08, 0]]}, {"site": "H3", "mean": 0.08, "tensor": [[0.05, -0.01, -0.02], [-0.01, 0.17, 0.06], [-0.01, 0.01, 0.03]]}, {"site": "H4", "mean": 0.06, "tensor": [[0.15, 0.04, 0.05], [0.05, 0.04, -0.05], [0.08, 0.01, -0.01]]}, {"site": "H5", "mean": 0.07, "tensor": [[0.11, 0.02, 0.02], [0.04, 0.08, 0], [0.08, -0.02, 0.03]]}, {"site": "H6", "mean": 0.07, "tensor": [[0.04, 0.01, 0.07], [-0.04, 0.03, 0.07], [0.03, 0.06, 0.13]]}, {"site": "H7", "mean": 0.07, "tensor": [[0.07, 0.05, -0.02], [0.03, 0.1, -0.02], [0, 0.05, 0.04]]}, {"site": "H8", "mean": 0.11, "tensor": [[0.05, 0.03, -0.04], [0.04, 0.12, 0.07], [-0.04, 0.07, 0.16]]}, {"site": "H9", "mean": 0.07, "tensor": [[0.12, -0.04, -0.03], [0.01, 0.02, 0.05], [-0.05, 0.02, 0.06]]}, {"site": "H10", "mean": 0.14, "tensor": [[0.1, 0.06, -0.04], [0.11, 0.1, 0.05], [0.04, 0.08, 0.22]]}, {"site": "H11", "mean": 0.11, "tensor": [[0.13, 0.06, 0.06], [0.09, 0.12, 0.1], [0.03, 0.1, 0.07]]}, {"site": "H12", "mean": 0.1, "tensor": [[0.12, 0.04, 0.02], [-0.01, 0.02, -0.03], [0.07, 0, 0.16]]}, {"site": "S1", "mean": -1.09, "tensor": [[-1.09, 0.23, 0.18], [-0.16, -0.89, -0.1], [0.76, -0.63, -1.3]]}, {"site": "S2", "mean": -0.19, "tensor": [[-0.46, -0.19, 0.22], [-0.4, -0.19, -0.42], [0.35, -0.17, 0.07]]}, {"site": "S3", "mean": 0.24, "tensor": [[0.27, -0.03, -0.71], [-0.06, -0.14, 0.03], [-0.91, 0.52, 0.58]]}, {"site": "S4", "mean": -0.85, "tensor": [[-0.76, 0.03, 0.05], [-0.05, -0.78, -0.04], [0.01, 0.43, -1.01]]}, {"site": "S5", "mean": -0.12, "tensor": [[-0.04, 0, 0.38], [-0.35, -0.02, -0.42], [-0.08, -0.74, -0.3]]}], "infrared_active_frequencies_cm-1": [26, 32, 44, 47, 48, 51, 58, 63, 67, 69, 77, 84, 87, 91, 92, 94, 95, 102, 103, 111, 115, 117, 125, 141, 147, 159, 164, 172, 181, 205, 208, 216, 220, 236, 249, 250, 259, 284, 286, 321, 324, 334, 336, 338, 344, 366, 366, 372, 374, 388, 389, 431, 431, 450, 454, 459, 460, 461, 463, 467, 468, 489, 489, 762, 762, 952, 952, 954, 955, 960, 960, 1074, 1076, 1078, 1078, 1082, 1084, 1188, 1190, 1192, 1197, 1299, 1302, 1304, 1306, 1308, 1311, 1418, 1419, 1423, 1425, 1426, 1426, 1453, 1455, 1457, 1458, 1464, 1467, 1469, 1473, 1477, 1478, 1478, 1479, 1502, 1504, 1505, 1509, 1514, 1518, 3027, 3028, 3029, 3030, 3033, 3033, 3039, 3040, 3129, 3129, 3130, 3131, 3133, 3133, 3138, 3139, 3139, 3140, 3141, 3142, 3147, 3147, 3151, 3151], "permittivity_that_each_adds": [0.01, 0.08, 0.01, 0.02, 0.11, 0.03, 0.0, 0.05, 0.03, 0.02, 0.03, 0.02, 0.04, 0.03, 0.02, 0.0, 0.06, 0.01, 0.12, 0.02, 0.0, 0.08, 0.04, 0.0, 0.05, 0.01, 0.0, 0.03, 0.01, 0.03, 0.0, 0.01, 0.0, 0.0, 0.0, 0.01, 0.01, 0.0, 0.0, 0.0, 0.0, 0.0, 0.0, 0.0, 0.0, 0.0, 0.0, 0.0, 0.0, 0.0, 0.0, 0.0, 0.0, 0.0, 0.0, 0.0, 0.0, 0.0, 0.0, 0.0, 0.02, 0.0, 0.03, 0.0, 0.0, 0.0, 0.0, 0.0, 0.0, 0.0, 0.0, 0.0, 0.0, 0.0, 0.0, 0.0, 0.0, 0.0, 0.0, 0.0, 0.0, 0.0, 0.0, 0.0, 0.0, 0.0, 0.0, 0.0, 0.0, 0.0, 0.0, 0.0, 0.0, 0.0, 0.0, 0.0, 0.0, 0.0, 0.0, 0.0, 0.0, 0.0, 0.0, 0.0, 0.0, 0.0, 0.0, 0.0, 0.0, 0.0, 0.0, 0.0, 0.0, 0.0, 0.0, 0.0, 0.0, 0.0, 0.0, 0.0, 0.0, 0.0, 0.0, 0.0, 0.0, 0.0, 0.0, 0.0, 0.0, 0.0, 0.0, 0.0, 0.0, 0.0, 0.0], "other_optical_frequencies_cm-1": [], "highest_polar_longitudinal_frequency_cm-1": 3151}, "structure": {"cell": {"a": 10.742, "b": 18.007, "c": 7.054, "beta": 124.45}, "sites": [["Ag", "4a", -0.0143, 0.0195, -0.0062], ["C", "4a", 0.0168, 0.3137, 0.0342], ["C", "4a", 0.0463, 0.3159, 0.7156], ["C", "4a", 0.0718, 0.4304, 0.9204], ["C", "4a", 0.2645, 0.3338, 0.1085], ["N", "4a", 0.0997, 0.3487, 0.9444], ["H", "4a", 0.0375, 0.2541, 0.0479], ["H", "4a", 0.06, 0.3373, 0.203], ["H", "4a", 0.0665, 0.2563, 0.738], ["H", "4a", 0.1166, 0.4531, 0.0905], ["H", "4a", 0.1107, 0.3413, 0.6565], ["H", "4a", 0.1319, 0.4542, 0.8517], ["H", "4a", 0.2807, 0.2739, 0.1137], ["H", "4a", 0.3005, 0.355, 0.2769], ["H", "4a", 0.3253, 0.3616, 0.0474], ["H", "4a", 0.3971, 0.174, 0.4148], ["H", "4a", 0.4264, 0.172, 0.0975], ["H", "4a", 0.4505, 0.0603, 0.3049], ["S", "4a", 0.1546, 0.1195, 0.9929], ["S", "4a", 0.178, 0.1482, 0.5345], ["S", "4a", 0.2043, 0.0729, 0.7775], ["S", "4a", 0.3445, 0.4311, 0.6547], ["S", "4a", 0.4501, 0.3314, 0.8072]], "relaxed_in": "r²SCAN+rVV10", "starting_structure": "a calculated one from the Materials Project"}, "ground_state": {"method": "r²SCAN+rVV10", "program": "dft", "energy_above_hull_meV_per_atom": 89, "magnetic_order": "none"}, "notes_on_the_results": {"notes": ["Of the 1.09 that the ions add to the mean permittivity, 0.12 comes from the vibration at 103 cm⁻¹ (kinetic energy 45% S, 35% C and 11% H) and 0.11 from that at 48 cm⁻¹ (35% C, 25% Ag, 22% S and 16% H). The polar vibrations' mean frequency, weighted by what each adds and taken over inverse squares, is 68 cm⁻¹.", "The lowest optical vibration's kinetic energy is 79% S and 12% C, and the highest one's 90% H.", "The lowest vibration at Γ, at 26 cm⁻¹, is too near zero to tell whether the crystal would distort."]}, "run_times": {"this_property": ["r²SCAN+rVV10 finite-difference Γ-point phonons with their ground state (46 atoms, 36 k-points): 43 min on 16 vCPUs (Intel Xeon).", "r²SCAN DFPT permittivity and Born charges with their ground state (46 atoms, 36 k-points, further k-points of its own for the field's response): 1.9 min on 16 vCPUs (Intel Xeon).", "Together these used 12 vCPU-hours."]}}